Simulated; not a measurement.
{"formula": "CeNiC2", "space_group": "Amm2", "property": "electron–phonon coupling and superconductivity", "method": {"name": "An attempt at harmonic phonons and their coupling to the electrons by linear response in r²SCAN, without spin–orbit coupling, and then at the isotropic Eliashberg equations, with an assumed μ* of 0.13, the conventional value (arXiv:cond-mat/9604124), which we take at the phonons' root mean square energy", "program": "dft", "known_error": "In our tests on 39 superconductors it gave 0.3 to 5.5 times the measured transition temperature, and typically 1.3 times, on 20 its λ was typically 1.5 times the value inferred from experiment, and a few metals that hardly superconduct, or don't, got transitions of up to 12 K, but no crystal in those tests has f electrons among its bands."}, "notes": ["In our test, V and two compounds of Ni got three to five times their measured transitions, and other crystals that are rich in V, Cr or Ni may too.", "The remaining notes are on the crystal's structure and ground state.", "r²SCAN leaves the 4f electron of trivalent Ce at the Fermi level, which can make an insulator a metal. A partly filled 4f shell has several states in r²SCAN, and a calculation can end in one that is up to 0.1 eV per atom above the lowest.", "r²SCAN can give a metal moments that are too large, or that the real one lacks, and can choose the wrong order."], "caution": "Some of these results are doubtful; see the notes after them.", "structure": {"cell": {"a": 3.87, "b": 4.506, "c": 6.047}, "sites": [["Ce", "2a", 0, 0, 0], ["Ni", "2b", 0.5, 0, 0.3943], ["C", "4e", 0.5, 0.1524, 0.7036]], "relaxed_in": "r²SCAN", "starting_structure": "a calculated one from the Materials Project"}, "values": {"electron_phonon_coupling_lambda": null, "superconducting_temperature_K": null}, "ground_state": {"method": "r²SCAN", "program": "dft", "energy_above_hull_meV_per_atom": 0, "magnetic_order": "antiferromagnetic", "kind_of_order_is_decided_in_this_method": false}, "notes_on_the_results": {"notes": ["No value is given. The ground state has moments, which a run in PBEsol didn't keep, and this calculation is of the crystal without them.", "The run's numbers follow all the same. They may be far off.", "The DFT code relaxed the crystal again in r²SCAN, where its volume is 2.1% smaller. Linear response gave its harmonic phonons and their coupling to the electrons, on a mesh that stands for a supercell 11 Å wide. The electrons' smearing of 0.4 eV, with which the phonons were calculated, can hide a weak charge-density wave. For the sums over the Fermi surface, the phonons and their coupling were interpolated onto a much denser mesh.", "Coupling: λ = 0.51, with 0.69 states per eV per atom at r²SCAN's Fermi level. The phonons that couple have a logarithmic mean of 17.2 meV and a root mean square of 26.4 meV, so λ⟨ω²⟩ = 355 meV². That product goes inversely as the mass of the atoms that move, so it weighs light atoms most, and compares the strength of scattering only between crystals of like masses. The highest phonon is 156.0 meV.", "Phonons under 16.7 meV give half of λ. By wavevector, the 20% of the zone that couples most strongly gives half. The three lowest of the 12 branches give 39%. By the atoms that move, Ce gives 0.19, Ni gives 0.16 and C gives 0.16.", "Transition: the isotropic Eliashberg equations give 1.5 K with an assumed repulsion of μ* = 0.13 at the phonons' root mean square energy, 2.4 K with 0.10 and 0.81 K with 0.16. McMillan's formula gives 1.6 K, and Allen and Dynes's 1.6 K.", "The anisotropic equations, which let the gap vary over the Fermi surface as it can in a clean crystal, and follow the density of states away from the Fermi level, give 0.87 K. At a quarter of that temperature, the middle 90% of the states at the Fermi level have gaps of 0.053 to 0.166 meV, a spread of 92% of their mean. With a transition under 1 K, that spread is unsure, and isn't among the values.", "The coupling makes the electrons 1 + λ = 1.51 times as heavy, and with that their heat capacity over the temperature is γ = 9.76 mJ/(mol K²) per formula unit. The bands alone give a plasma energy of E = 1.8 eV and a Fermi speed of v = 0.16 × 10⁶ m/s, in the mean over directions. Without defects, the London penetration depth is then ħc√(1 + λ)/E = 131 nm. Mitrović's fit gives a superconducting gap of Δ = 0.222 meV for the isotropic transition, and so a coherence length of ħv/(πΔ(1 + λ)) = 98.2 nm.", "With an eighth of the points on the mesh for the Fermi surface, λ comes out 2% higher, and the transition 0.1 K higher. The density of states on the mesh for the Fermi surface is 6% below the converged one, so λ is probably about as much too low. The figure that is given for the states at the Fermi level is the converged one, and not the mesh's. The phonons' own mesh wasn't refined. The phonons were calculated directly at none of the wavevectors that would double the primitive cell, so an instability there could be missed.", "Spin fluctuations are left out, and if they are strong here they would lower the transition, or remove it. r²SCAN treats the f electrons of Ce as ordinary band electrons, which is wrong where they are nearly localised. Their repulsion, which is left out, makes them heavier, and can break pairs or bind them without phonons, so the real heat capacity and transition may be quite different. Spin–orbit coupling is left out, which may matter with Ce.", "The remaining notes are on the crystal's structure and ground state.", "Learned potentials relaxed some other structures of this formula and put them higher, and DFT didn't calculate them, so one may still be lower.", "The magnetic order is undecided, since the states that were compared may fill their orbitals differently."]}, "run_times": {"this_property": ["r²SCAN single point (4 atoms, 150 k-points): 4 s on 4 vCPUs (AMD EPYC).", "r²SCAN relaxation (4 atoms, 672 k-points, 6 steps): 17 s on 4 vCPUs (AMD EPYC).", "r²SCAN relaxation (4 atoms, 4,050 k-points, 2 steps): 12 s on 16 vCPUs (AMD EPYC).", "r²SCAN DFPT electron–phonon coupling with its ground state, Boltzmann resistivity and Eliashberg equations (4 atoms, 9×9×9 k-mesh, 3×3×3 q-mesh, 22×22×22 fine k- and q-mesh): 53 min on 16 vCPUs (AMD EPYC).", "Together these used 14 vCPU-hours."]}}